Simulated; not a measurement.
{"series": "Ions by the loss of Ph from MPhCl3, in the gas", "what_changes": "the central atom, M", "about": "These values are gathered from the members' own records, and the series may have further members that aren't given here. A pair of members is compared in the methods that have both. The methods disagree on it if two put it in opposite orders, each by more than any stated margin, and it's otherwise too close to tell if one is within that margin. Signs are counted likewise. A percentage is null where the mean size is within the margin. Agreement between methods doesn't show that they're right.", "quantities": [{"quantity": "the threshold at 0 K of dissociative attachment, with the electron on what is lost, in eV", "methods_and_checks": ["A threshold is the least energy that an electron has to bring for the parts at rest, with no barrier or resonance calculated, and a negative one means that the step gives out energy. Single points in PySCF, in a triple-zeta basis with diffuse functions (quadruple zeta for CCSD(T)), on ωB97X-D3(BJ) structures, with a shared spin–orbit shift and, unless the value is vertical, zero-point energy. A member may never have been made. Each ion has the lowest form that any start reached. Other isomers weren't searched for, and may lie lower. Thresholds of attachment aren't checked against measurements."], "members": [{"member": "e⁻ + TiPhCl3 → TiCl3 + Ph⁻", "ωB97M-V": 1.37, "PBE0-D3(BJ)": 1.66, "r²SCAN-D4": 1.86, "B2GP-PLYP-D3(BJ)": 1.87}, {"member": "e⁻ + ZrPhCl3 → ZrCl3 + Ph⁻", "ωB97M-V": 2.29, "PBE0-D3(BJ)": 2.45, "r²SCAN-D4": 2.4, "B2GP-PLYP-D3(BJ)": 2.54}, {"member": "e⁻ + HfPhCl3 → HfCl3 + Ph⁻", "ωB97M-V": 2.73, "PBE0-D3(BJ)": 2.84, "r²SCAN-D4": 2.77, "B2GP-PLYP-D3(BJ)": 2.93}, {"member": "e⁻ + VPhCl3 → VCl3 + Ph⁻", "note": "ωB97M-V lies 0.31 eV outside the other functionals' range for this value, so the main value is unsure. In smaller compounds of transition metals where it did so, CCSD(T) usually lay towards the others.", "ωB97M-V": 0.94, "PBE0-D3(BJ)": 1.25, "r²SCAN-D4": 1.52, "B2GP-PLYP-D3(BJ)": 1.51}, {"member": "e⁻ + SiPhCl3 → SiCl3 + Ph⁻", "ωB97M-V": 3.33, "PBE0-D3(BJ)": 3.3, "r²SCAN-D4": 3.15, "B2GP-PLYP-D3(BJ)": 3.37, "CCSD(T)": 3.33}, {"member": "e⁻ + GePhCl3 → GeCl3 + Ph⁻", "ωB97M-V": 2.61, "PBE0-D3(BJ)": 2.69, "r²SCAN-D4": 2.56, "B2GP-PLYP-D3(BJ)": 2.8}, {"member": "e⁻ + SnPhCl3 → SnCl3 + Ph⁻", "ωB97M-V": 2.17, "PBE0-D3(BJ)": 2.23, "r²SCAN-D4": 2.09, "B2GP-PLYP-D3(BJ)": 2.31}], "agreement": {"margin": 0.05, "all methods": {"on_each_member's_sign": {"agree": 7, "disagree": 0}, "on_each_pair's_order": {"agree": 21, "disagree": 0}}, "PBE0-D3(BJ) against ωB97M-V": {"on_each_member's_sign": {"agree": 7, "disagree": 0}, "on_each_pair's_order": {"agree": 21, "disagree": 0}, "mean_difference": 0.14, "mean_absolute_difference_as_percent_of_the_mean_size": 6.7, "mean_absolute_difference_in_changes_between_members_as_percent_of_their_mean_size": 15.1}, "r²SCAN-D4 against ωB97M-V": {"on_each_member's_sign": {"agree": 7, "disagree": 0}, "on_each_pair's_order": {"agree": 21, "disagree": 0}, "mean_difference": 0.13, "mean_absolute_difference_as_percent_of_the_mean_size": 9.9, "mean_absolute_difference_in_changes_between_members_as_percent_of_their_mean_size": 34.7}, "B2GP-PLYP-D3(BJ) against ωB97M-V": {"on_each_member's_sign": {"agree": 7, "disagree": 0}, "on_each_pair's_order": {"agree": 21, "disagree": 0}, "mean_difference": 0.27, "mean_absolute_difference_as_percent_of_the_mean_size": 12.2, "mean_absolute_difference_in_changes_between_members_as_percent_of_their_mean_size": 22.9}}}, {"quantity": "the threshold at 0 K of dissociative ionisation, in eV", "methods_and_checks": ["A threshold is the least energy that an electron has to bring for the parts at rest, with no barrier or resonance calculated, and a negative one means that the step gives out energy. Single points in PySCF, in a triple-zeta basis with diffuse functions (quadruple zeta for CCSD(T)), on ωB97X-D3(BJ) structures, with a shared spin–orbit shift and, unless the value is vertical, zero-point energy. A member may never have been made. Each ion has the lowest form that any start reached. Other isomers weren't searched for, and may lie lower. The check that follows covers only the members that are marked as within it. On 16 measured thresholds of dissociative ionisation (of halomethanes, three hydrides and three carbonyls), ωB97M-V is off by a mean of 0.25 eV (2.1%), which passes the limit of 3% that was set beforehand, as do its trends."], "members": [{"member": "e⁻ + TiPhCl3 → TiCl3⁺ + Ph + 2 e⁻", "ωB97M-V": 11.67, "PBE0-D3(BJ)": 11.55, "r²SCAN-D4": 11.38, "B2GP-PLYP-D3(BJ)": 11.69}, {"member": "e⁻ + ZrPhCl3 → ZrCl3⁺ + Ph + 2 e⁻", "ωB97M-V": 11.3, "PBE0-D3(BJ)": 11.18, "r²SCAN-D4": 11.03, "B2GP-PLYP-D3(BJ)": 11.42}, {"member": "e⁻ + HfPhCl3 → HfCl3⁺ + Ph + 2 e⁻", "ωB97M-V": 11.64, "PBE0-D3(BJ)": 11.51, "r²SCAN-D4": 11.41, "B2GP-PLYP-D3(BJ)": 11.74}, {"member": "e⁻ + SiPhCl3 → SiCl3⁺ + Ph + 2 e⁻", "ωB97M-V": 12.2, "PBE0-D3(BJ)": 12.17, "r²SCAN-D4": 11.99, "B2GP-PLYP-D3(BJ)": 12.26, "CCSD(T)": 12.28}, {"member": "e⁻ + GePhCl3 → GeCl3⁺ + Ph + 2 e⁻", "ωB97M-V": 12.22, "PBE0-D3(BJ)": 12.14, "r²SCAN-D4": 12.0, "B2GP-PLYP-D3(BJ)": 12.32}, {"member": "e⁻ + SnPhCl3 → SnCl3⁺ + Ph + 2 e⁻", "ωB97M-V": 11.96, "PBE0-D3(BJ)": 11.85, "r²SCAN-D4": 11.72, "B2GP-PLYP-D3(BJ)": 12.05}], "agreement": {"margin": 0.05, "all methods": {"on_each_member's_sign": {"agree": 6, "disagree": 0}, "on_each_pair's_order": {"agree": 13, "disagree": 0, "too_close_to_tell": 2}}, "PBE0-D3(BJ) against ωB97M-V": {"on_each_member's_sign": {"agree": 6, "disagree": 0}, "on_each_pair's_order": {"agree": 13, "disagree": 0, "too_close_to_tell": 2}, "mean_difference": -0.0983, "mean_absolute_difference_as_percent_of_the_mean_size": 0.8, "mean_absolute_difference_in_changes_between_members_as_percent_of_their_mean_size": 9.6}, "r²SCAN-D4 against ωB97M-V": {"on_each_member's_sign": {"agree": 6, "disagree": 0}, "on_each_pair's_order": {"agree": 13, "disagree": 0, "too_close_to_tell": 2}, "mean_difference": -0.243, "mean_absolute_difference_as_percent_of_the_mean_size": 2.1, "mean_absolute_difference_in_changes_between_members_as_percent_of_their_mean_size": 8.5}, "B2GP-PLYP-D3(BJ) against ωB97M-V": {"on_each_member's_sign": {"agree": 6, "disagree": 0}, "on_each_pair's_order": {"agree": 13, "disagree": 0, "too_close_to_tell": 2}, "mean_difference": 0.0817, "mean_absolute_difference_as_percent_of_the_mean_size": 0.7, "mean_absolute_difference_in_changes_between_members_as_percent_of_their_mean_size": 9.6}}}, {"quantity": "the threshold at 0 K of dissociative attachment, with the electron on what remains, in eV", "methods_and_checks": ["A threshold is the least energy that an electron has to bring for the parts at rest, with no barrier or resonance calculated, and a negative one means that the step gives out energy. Single points in PySCF, in a triple-zeta basis with diffuse functions (quadruple zeta for CCSD(T)), on ωB97X-D3(BJ) structures, with a shared spin–orbit shift and, unless the value is vertical, zero-point energy. A member may never have been made. Each ion has the lowest form that any start reached. Other isomers weren't searched for, and may lie lower. Thresholds of attachment aren't checked against measurements."], "members": [{"member": "e⁻ + TiPhCl3 → TiCl3⁻ + Ph", "ωB97M-V": 0.31, "PBE0-D3(BJ)": 0.54, "r²SCAN-D4": 0.87, "B2GP-PLYP-D3(BJ)": 0.93}, {"member": "e⁻ + ZrPhCl3 → ZrCl3⁻ + Ph", "note": "The methods disagree on the spin of ZrCl3⁻: the triplet is lower in PBE0-D3(BJ), by up to 0.02 eV. The relaxed ZrCl3⁻ is taken as the singlet in every method. In the reference determinant of B2GP-PLYP-D3(BJ), ZrCl3⁻ is a mixture of spins (⟨S²⟩ is 0.62, against 0.00 for a pure singlet), which makes B2GP-PLYP-D3(BJ) less sure.", "ωB97M-V": 1.99, "PBE0-D3(BJ)": 2.07, "r²SCAN-D4": 1.97, "B2GP-PLYP-D3(BJ)": 2.3}, {"member": "e⁻ + HfPhCl3 → HfCl3⁻ + Ph", "ωB97M-V": 2.52, "PBE0-D3(BJ)": 2.56, "r²SCAN-D4": 2.52, "B2GP-PLYP-D3(BJ)": 2.66}, {"member": "e⁻ + SiPhCl3 → SiCl3⁻ + Ph", "ωB97M-V": 1.42, "PBE0-D3(BJ)": 1.42, "r²SCAN-D4": 1.32, "B2GP-PLYP-D3(BJ)": 1.58, "CCSD(T)": 1.54}, {"member": "e⁻ + GePhCl3 → GeCl3⁻ + Ph", "ωB97M-V": -0.14, "PBE0-D3(BJ)": -0.13, "r²SCAN-D4": -0.3, "B2GP-PLYP-D3(BJ)": 0.05}, {"member": "e⁻ + SnPhCl3 → SnCl3⁻ + Ph", "ωB97M-V": -0.8, "PBE0-D3(BJ)": -0.84, "r²SCAN-D4": -1.03, "B2GP-PLYP-D3(BJ)": -0.76}], "agreement": {"margin": 0.05, "all methods": {"on_each_member's_sign": {"agree": 5, "disagree": 0, "too_close_to_tell": 1}, "on_each_pair's_order": {"agree": 15, "disagree": 0}}, "PBE0-D3(BJ) against ωB97M-V": {"on_each_member's_sign": {"agree": 6, "disagree": 0}, "on_each_pair's_order": {"agree": 15, "disagree": 0}, "mean_difference": 0.0533, "mean_absolute_difference_as_percent_of_the_mean_size": 5.6, "mean_absolute_difference_in_changes_between_members_as_percent_of_their_mean_size": 6.7}, "r²SCAN-D4 against ωB97M-V": {"on_each_member's_sign": {"agree": 6, "disagree": 0}, "on_each_pair's_order": {"agree": 15, "disagree": 0}, "mean_difference": 0.00833, "mean_absolute_difference_as_percent_of_the_mean_size": 14.9, "mean_absolute_difference_in_changes_between_members_as_percent_of_their_mean_size": 18.7}, "B2GP-PLYP-D3(BJ) against ωB97M-V": {"on_each_member's_sign": {"agree": 5, "disagree": 0, "too_close_to_tell": 1}, "on_each_pair's_order": {"agree": 15, "disagree": 0}, "mean_difference": 0.243, "mean_absolute_difference_as_percent_of_the_mean_size": 20.3, "mean_absolute_difference_in_changes_between_members_as_percent_of_their_mean_size": 14.3}}}]}